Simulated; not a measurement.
{"formula": "Y2CuB4O10", "space_group": "P2_1/c", "property": "dielectric response", "method": {"name": "r²SCAN finite displacements for the vibrations and the Born charges, by forces and Berry phases, and HSE06 perturbation theory for the electronic permittivity, at 0 K, in its magnetic order", "program": "dft", "known_error": "In our tests of this method on magnetic insulators in which HSE06 gave a value, most of them with a U, the electronic permittivity was typically 5% from the measured one (12 crystals, whose mean errors reached 10%), and the static one typically 7% (15, many measured at room temperature, whose mean errors reached 21%)."}, "notes": ["Perturbation theory here doesn't take r²SCAN with spin, so the electronic permittivity is HSE06's, on the same structure.", "The indices and the reflectance, at normal incidence, hold well below the gap and above the vibrations, and the polarisability is by Clausius and Mossotti's relation. A single permittivity is a mean over directions, and the single index and the reflectance follow from the mean electronic permittivity. The principal indices are listed lowest first, and the birefringence is their spread.", "Tensors have x along a and y in the plane of a and b, and a Born tensor is that of the atom at its site's listed position, with a row for each direction of the field. An element's sites are numbered in the structure's order.", "The listed frequencies are harmonic, at Γ and transverse, with each degenerate set given once. Stability away from Γ wasn't calculated.", "The remaining notes are on the crystal's structure and ground state.", "r²SCAN can choose the wrong magnetic order, or give one to a crystal that really has none."], "caution": "Some of these results are doubtful; see the notes after them.", "structure": {"cell": {"a": 4.567, "b": 7.258, "c": 9.321, "beta": 90.58}, "sites": [["Y", "4e", 0.0035, 0.1042, 0.6659], ["Cu", "2a", 0, 0, 0], ["B", "4e", 0.4615, 0.7336, 0.082], ["B", "4e", 0.4711, 0.0987, 0.1603], ["O", "4e", 0.2155, 0.5894, 0.3365], ["O", "4e", 0.2315, 0.6125, 0.0432], ["O", "4e", 0.3224, 0.5864, 0.6374], ["O", "4e", 0.3432, 0.1675, 0.2982], ["O", "4e", 0.3563, 0.2203, 0.0447]], "relaxed_in": "r²SCAN", "starting_structure": "a guess, made by putting other elements into another crystal's structure, and relaxing or resizing it with learned potentials"}, "values": {"static_permittivity": 9.99, "electronic_permittivity": 3.46, "ionic_permittivity": 6.54, "refractive_index": 1.86, "principal_refractive_indices": [1.829, 1.868, 1.88], "birefringence": 0.051, "reflectance_below_the_gap": 0.09, "electronic_polarisability_Å3_per_formula_unit": 16.6, "static_permittivity_tensor": [[9.74, 0, 0.32], [0, 10.9, 0], [0.32, 0, 9.35]], "electronic_permittivity_tensor": [[3.49, 0, 0], [0, 3.35, 0], [0, 0, 3.53]], "born_charges_e": [{"site": "Y", "mean": 3.79, "tensor": [[3.5, 0.17, -0.02], [-0.11, 3.82, -0.15], [0.02, -0.29, 4.06]]}, {"site": "Cu", "mean": 1.9, "tensor": [[2.25, -0.01, 0.09], [-0.15, 1.61, 0.13], [-0.01, 0.12, 1.83]]}, {"site": "B1", "mean": 2.71, "tensor": [[2.73, 0.11, -0.06], [0.13, 2.77, 0.03], [0.18, -0.17, 2.63]]}, {"site": "B2", "mean": 2.44, "tensor": [[2.81, 0.36, 0.18], [-0.1, 2.2, 0.05], [-0.21, 0.11, 2.3]]}, {"site": "O1", "mean": -1.9, "tensor": [[-2.45, 0.01, 0.04], [-0.15, -1.64, -0.05], [0.16, -0.12, -1.61]]}, {"site": "O2", "mean": -2.12, "tensor": [[-2.09, -0.66, -0.27], [-0.8, -2.11, 0.11], [-0.36, 0.11, -2.15]]}, {"site": "O3", "mean": -1.92, "tensor": [[-1.77, 0.16, -0.01], [-0.09, -2.36, 0.2], [0.05, 0.17, -1.61]]}, {"site": "O4", "mean": -1.99, "tensor": [[-1.9, -0.24, -0.25], [-0.09, -1.68, -0.38], [-0.14, -0.41, -2.39]]}, {"site": "O5", "mean": -1.96, "tensor": [[-1.96, 0.02, 0.36], [0.05, -1.78, 0.29], [0.31, 0.33, -2.14]]}], "infrared_active_frequencies_cm-1": [112, 121, 142, 163, 167, 186, 197, 215, 235, 243, 258, 265, 268, 290, 321, 323, 368, 372, 404, 411, 422, 458, 474, 488, 500, 530, 579, 588, 601, 620, 640, 646, 667, 672, 711, 722, 763, 772, 797, 809, 816, 862, 866, 947, 949, 979, 1003, 1022, 1061, 1078, 1118], "permittivity_that_each_adds": [0.0, 0.11, 0.36, 0.09, 0.28, 0.17, 0.02, 0.09, 0.25, 0.98, 0.49, 0.12, 0.08, 0.59, 0.47, 0.0, 0.02, 0.17, 0.03, 0.03, 0.03, 0.02, 0.01, 0.0, 0.09, 0.0, 0.01, 0.07, 0.06, 0.01, 0.09, 0.01, 0.02, 0.01, 0.45, 0.09, 0.06, 0.01, 0.24, 0.33, 0.03, 0.01, 0.02, 0.08, 0.03, 0.01, 0.02, 0.05, 0.0, 0.02, 0.32], "other_optical_frequencies_cm-1": [129, 141, 153, 180, 190, 216, 222, 235, 246, 246, 304, 316, 335, 352, 360, 390, 399, 418, 418, 460, 468, 469, 499, 503, 571, 576, 606, 626, 644, 677, 693, 710, 719, 732, 771, 781, 803, 803, 896, 928, 941, 982, 1000, 1018, 1035, 1046, 1095, 1104], "highest_polar_longitudinal_frequency_cm-1": 1295}, "ground_state": {"method": "r²SCAN", "program": "dft", "energy_above_hull_meV_per_atom": 3, "magnetic_order": "ferromagnetic", "kind_of_order_is_decided_in_this_method": false}, "notes_on_the_results": {"notes": ["Of the 6.54 that the ions add to the mean permittivity, 0.98 comes from the vibration at 243 cm⁻¹ (kinetic energy 49% Y and 40% O) and 0.59 from that at 290 cm⁻¹ (56% O, 18% Y, 15% Cu and 12% B). The lowest vibration that adds 0.1 or more is at 121 cm⁻¹ (67% Cu and 22% Y), and adds 0.11. The polar vibrations' mean frequency, weighted by what each adds and taken over inverse squares, is 262 cm⁻¹.", "The lowest optical vibration's kinetic energy is 53% Y and 40% Cu, and the highest one's 78% B and 22% O.", "Where the gap without exact exchange is narrow or closed, as it is here, HSE06's electronic permittivity can be far off.", "The structure's symmetry forbids piezoelectricity.", "For comparison, the crystal was relaxed again and calculated wholly in PBEsol, with a U of 7 eV on Cu. Its volume there is 0.8% smaller. Its gap on the k-mesh is then 1.79 eV. That gives a mean electronic permittivity of 3.98 and a static one of 10.5, with the lowest vibration at 111 cm⁻¹. That relaxation, and any run in PBEsol with phonons or Berry phases, count in this record's times, but not in its values.", "The remaining notes are on the crystal's structure and ground state.", "The magnetic order is undecided, since the lowest states are too close to rank with confidence.", "Without a U, the gap in r²SCAN of a compound with moments on an open d shell can be several times too narrow."]}, "run_times": {"this_property": ["r²SCAN finite-difference Γ-point phonons with their ground state (34 atoms, 72 k-points, spin-polarised): 14 min on 16 vCPUs (AMD EPYC).", "r²SCAN single point with Berry-phase polarisation, 52 runs (34 atoms, 160 k-points, spin-polarised): 31 to 84 s each on 16 vCPUs, summing to 58 min.", "HSE06 single point (34 atoms, 36 k-points, spin-polarised): 72 s on 16 vCPUs (AMD EPYC).", "HSE06 DFPT permittivity and Born charges with their ground state (34 atoms, 36 k-points, further k-points of its own for the field's response, spin-polarised): 8.7 min on 32 vCPUs (AMD EPYC).", "PBEsol+U single point, 2 runs (34 atoms, 36 k-points, spin-polarised): 21 to 24 s each on 4 vCPUs (AMD EPYC).", "PBEsol+U single point (34 atoms, 120 k-points, spin-polarised): 19 s on 16 vCPUs (Intel Xeon).", "PBEsol+U search for the lowest filling of the orbitals (34 atoms, 8 k-points, spin-polarised, light settings): 30 s on 4 vCPUs (AMD EPYC).", "PBEsol+U relaxation (34 atoms, 36 k-points, spin-polarised, 6 steps): 15 s on 16 vCPUs (AMD EPYC).", "PBEsol+U single point with band energies, 2 runs (34 atoms, 120 k-points, spin-polarised): 25 s (bands at 41 k-points) and 34 s (bands at 89 k-points) on 16 vCPUs (AMD EPYC).", "PBEsol+U DFPT Γ-point phonons, permittivity and Born charges with their ground state (34 atoms, 48 k-points, further k-points of its own for the field's response, spin-polarised): 4.0 min on 16 vCPUs (AMD EPYC).", "Together these used 26 vCPU-hours."]}}